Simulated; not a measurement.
{"formula": "Ag3SbCl8", "space_group": "C222", "property": "effective masses", "method": {"name": "r²SCAN+rVV10 without spin–orbit coupling or phonons, as the bare bands' conductivity masses, averaged over each edge's carriers at 300 K", "program": "The DFT code and BoltzTraP2 26.3.1"}, "notes": ["A carrier's mass is the harmonic mean over directions.", "The distance to the next band is the least at one k-point, among the states within 0.1 eV of the edge.", "A density-of-states mass gives the effective density of states at 300 K, and can lie under the conductivity mass where a band isn't parabolic.", "Coordinates of k are in the reciprocal axes of the conventional cell.", "The remaining notes are on the crystal's structure and ground state.", "r²SCAN+rVV10 puts Cu's and Ag's filled d levels too high, so such a compound's gap is typically 1 to 2 eV too narrow, and can close."], "caution": "Some of these results are doubtful; see the notes after them.", "structure": {"cell": {"a": 7.74, "b": 9.469, "c": 8.603}, "sites": [["Ag", "2a", 0, 0, 0], ["Ag", "4k", 0.25, 0.25, 0.8026], ["Sb", "2d", 0, 0, 0.5], ["Cl", "4g", 0, 0.2587, 0], ["Cl", "4h", 0, 0.2503, 0.5], ["Cl", "8l", 0.2222, -0.008, 0.698]], "relaxed_in": "r²SCAN+rVV10", "starting_structure": "a calculated one from the Alexandria database"}, "values": {"electron_mass_mₑ": 2.4, "electron_masses_by_direction_mₑ": {"along a": 1.5, "along c": 3.3, "along b": 3.8}, "electron_density_of_states_mass_mₑ": 2.1, "effective_density_of_conduction_states_at_300_K_per_cm3": 7.5e+19, "conduction_bottom_at": "Γ", "distance_to_the_next_conduction_band_eV": 2.76, "hole_mass_mₑ": 1.3, "hole_masses_by_direction_mₑ": {"along a": 0.63, "along c": 1.4, "along b": 14}, "hole_density_of_states_mass_mₑ": 2.0, "effective_density_of_valence_states_at_300_K_per_cm3": 7e+19, "valence_top_at": "zone-boundary point k = (0, 1, 0)", "distance_to_the_next_valence_band_eV": 0.29}, "ground_state": {"method": "r²SCAN+rVV10", "program": "dft", "energy_above_hull_meV_per_atom": 64, "magnetic_order": "none"}, "notes_on_the_results": {"notes": ["The gap of these bands, 0.51 eV, is well under HSE06's with spin–orbit coupling, 1.37, so their edges may be other states than the real ones, or have other shapes."], "on_the_method": {"known_error": "These bands' gap is far from HSE06's, which our tests don't cover, and a light band's mass can then be off by a factor of two or more."}}, "run_times": {"this_property": ["r²SCAN+rVV10 single point with band energies, 5 runs (12 atoms, 72 k-points): from 10 s (bands at 42 k-points) to 57 s (bands at 320 k-points) on 16 vCPUs (Intel Xeon), summing to 3.0 min.", "BoltzTraP2, band interpolation and Boltzmann transport (12 atoms, 4 bands, 430 irreducible k-points): 3 s on 4 vCPUs (AMD EPYC).", "Together these used 48 vCPU-minutes."]}}